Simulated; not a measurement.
{"formula": "Pd2Pt7GaSb2", "space_group": "Cmmm", "property": "Bader charges", "method": {"name": "r²SCAN, with Bader's analysis of the density", "program": "our DFT code", "known_error": "In our tests on over 100 crystals, our DFT code's and VASP's mean charges of an element differed by 0.01 e in the median, and by about 0.3 e at most, in perchlorates, where our DFT code's match a calculation with all the electrons."}, "notes": ["Sites are numbered by element in the order of the structure's list, and are given only where an element's atoms differ by 0.05 e or more.", "A Bader charge is not an oxidation state: in a salt it's usually smaller, and in an alloy it also counts how the atoms share the space.", "Our own script averages the atoms' charges, and gives any maximum of the density on a bond between two like atoms of a non-metal or metalloid to those atoms.", "Electrons between the atoms, as in an electride, count as an atom's unless the density has a maximum there.", "The values leave out spin–orbit coupling."], "structure": {"cell": {"a": 5.496, "b": 5.612, "c": 12.812}, "sites": [["Pd", "4k", 0, 0, 0.3059], ["Pt", "2a", 0, 0, 0], ["Pt", "4j", 0, 0.2367, 0.5], ["Pt", "8m", 0.25, 0.25, 0.1493], ["Ga", "2b", 0.5, 0, 0], ["Sb", "4l", 0, 0.5, 0.3267]], "relaxed_in": "r²SCAN", "starting_structure": "a calculated one from the Alexandria database"}, "values": {"mean_charges_e": {"Pd": -0.18, "Pt": -0.33, "Ga": 1.04, "Sb": 0.82}, "charges_of_unlike_sites_e": {"Pt1": -0.27, "Pt2": -0.36, "Pt3": -0.33}, "mean_basin_volumes_Å3": {"Pd": 15.8, "Pt": 17.4, "Ga": 10.0, "Sb": 17.2}}, "ground_state": {"method": "r²SCAN", "program": "our DFT code", "energy_above_hull_meV_per_atom": 79, "magnetic_order": "none"}, "run_times": {"this_property": ["Our DFT code, r²SCAN single point with Bader charges (12 atoms, 486 k-points): 10 s on 16 vCPUs (AMD EPYC)."]}}